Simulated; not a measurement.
{"title": "H(g) + NH₂* → NH* + H₂(g), at a surface C atom at a step's edge on otherwise H-covered 4H-SiC(0001) with bilayer steps", "sort": "abstraction by a radical", "process": "epitaxy on 4H-SiC from the vapour, or its doping, pretreatment or contamination", "equation": "H(g) + NH₂* → NH* + H₂(g)", "surface": "H-covered 4H-SiC(0001) with bilayer steps: the face that ends in Si, with a strip of the top bilayer, four zigzag chains wide, that runs along ⟨11-20⟩ and repeats every eight. The slab is two atomic layers thinner between the strips. The site is at the edge that ends in atoms with one dangling bond each. At the other edge, a top atom of Si is bonded to the lower terrace, and one of C bears two H. The terraces are far narrower than an off-axis wafer's, and only one of the polytype's two sorts of bilayer is on top. Each dangling bond bears H, except at the reacting site. The site is two neighbouring atoms of a step's edge (C and C), of which the first bears NH₂ and the second H. The step takes place at the first of those two atoms. In the equation, * marks a group on the surface.", "molecules": ["atomic hydrogen"], "series": [{"series": "abstraction by a radical, as the face changes (reaction: H(g) + NH₂* → NH* + H₂(g); crystal: 4H-SiC; cover of the other sites: H; other atom's group: H)", "what_changes": "the face", "here": "(0001) with bilayer steps, at a surface C atom at a step's edge"}, {"series": "abstraction by a radical, as the reaction changes (crystal: 4H-SiC; face: (0001) with bilayer steps; cover of the other sites: H; other atom's group: H; at a surface C atom at a step's edge)", "what_changes": "the reaction", "here": "H(g) + NH₂* → NH* + H₂(g)"}], "method": {"slab": "The slab has 6 atomic layers, and was built at the bulk's r²SCAN+rVV10 lattice constants. Its lowest two layers are held, as is the underside's ending of H. The top's reconstruction and cover were chosen, and weren't tested against others. For this record DFT relaxed all but the 96 held atoms of the slab's 226 (Si₈₀C₈₀H₆₅N), in a periodic cell of 12.30 by 21.30 Å at 90° (2.62 nm²) that is 20 Å high.", "dft": "Plane-wave PAW DFT in our DFT code, with a cutoff of 510 eV (around which the plane waves fade out), the single k-point (0.25, 0.25), Gaussian smearing of 0.02 eV and a dipole correction. Each gas is one molecule in a box, at the same cutoff. Structures were converged on r²SCAN+rVV10's own forces, to 0.03 eV/Å unless a doubt says otherwise, by our optimiser, in which a learned potential only chooses the next point. Each energy is then a single point with a search for lower electronic states, magnetic ones included. The values in HSE06-D3(BJ), rev-vdW-DF2, RPBE and ωB97M-V are such single points on r²SCAN+rVV10's structures, and not those methods' own minima or saddles. RPBE has no dispersion term, so can put a state that dispersion binds, as it does a large adsorbed molecule, far too high.", "search": "The radical was set down by rule at the most open site, and the path was sought in DFT from there. That came after searches with a learned potential had given no path. Each saddle has a negative curvature in DFT, and was followed down on both sides. Another path, or another reaction altogether, may exist.", "clusters": "A value “on a cluster” is the slab's in ωB97M-V, plus the named method's less ωB97M-V's on CH6N, which is cut from each structure around the reacting atoms, with H on its 3 cut bonds. A gas is its own cluster. Those runs are our DFT code's, all-electron and scalar-relativistic, with the functionals in x2c-TZVPPall with added diffuse functions, and with no counterpoise correction. CCSD(T) is on restricted Hartree–Fock orbitals, with a frozen core and frozen natural orbitals, in x2c-TZVPPall, and MP2 adds the step to x2c-QZVPPall with diffuse functions, without extrapolating. Whatever the cluster leaves out, such as most of a molecule's binding by dispersion, stays the hybrid's. As a test of the cut, the change from r²SCAN+rVV10 to ωB97M-V in the reaction energy differs by 0.00 eV between cluster and slab, or 0% of that value.", "zero_point_terms": "They are harmonic, from the vibrations of 5 atoms at and around the reacting bonds, with all the others held. Each is for r²SCAN+rVV10's own states, and needn't suit a method whose value is between others.", "warnings": "The optimiser's points go through the program's interface for dynamics, which can warn of a trajectory's energy whenever the search jumps to an unrelated structure. A real change of electronic state at a given structure shows against its single point, and is then listed as a doubt."}, "known_errors": ["This sort of step missed our check against measurements. Against 3 measured activation energies for an H atom to take hydrogen from silicon or diamond, with zero-point terms added and the lowest of our mechanisms for each, r²SCAN+rVV10 was off by 0.15 eV on average (131% of their mean size), and too low in each. Most of that error is diamond's, as silicon has almost no barrier.", "On our structures, mostly of non-metals, VASP's single points repeated 133 of r²SCAN+rVV10's barriers to 0.008 eV on average (1% of their mean size), and 159 reaction energies to 0.012 eV (1%). A finer k-mesh moved such values by under 0.01 eV on average (under 1%), and by 0.17 eV at most.", "Energies are electronic ones, extrapolated to no smearing, with no zero-point, thermal or entropy terms and no spin–orbit coupling. They hold for this slab and coverage, and the slab's size wasn't varied for this case."], "reacting_bonds": {"site_and_mechanism": "the radical bonds to the H atom", "bonds_to_form": ["H227–H225"], "bonds_to_break": ["N224–H225"]}, "outcome": "One saddle was found on the path.", "values": [{"quantity": "barrier", "definition": "The energy of the saddle less that of the path's start.", "eV": {"r²SCAN+rVV10": 0.09, "CCSD(T) on a cluster": 0.34, "HSE06-D3(BJ)": 0.19, "rev-vdW-DF2": 0.02, "RPBE": 0.04, "ωB97M-V": 0.27}, "agreement": "The slab's 4 methods with dispersion span 0.25 eV.", "zero_point_term_to_add_eV": {"r²SCAN+rVV10": -0.08}}, {"quantity": "saddle's energy from the gas", "definition": "The energy of the saddle less that of the reactants apart. It's negative where the saddle lies below the gas's level.", "eV": {"r²SCAN+rVV10": -0.06, "CCSD(T) on a cluster": 0.32, "HSE06-D3(BJ)": 0.14, "rev-vdW-DF2": -0.16, "RPBE": 0.05, "ωB97M-V": 0.3}, "agreement": "The slab's 4 methods with dispersion disagree on the sign, and span 0.46 eV. RPBE, without dispersion, has the opposite sign to r²SCAN+rVV10. CCSD(T) on a cluster has the opposite sign to r²SCAN+rVV10.", "zero_point_term_to_add_eV": {"r²SCAN+rVV10": -0.06}}, {"quantity": "reverse barrier", "definition": "The energy of the saddle less that of the path's end.", "eV": {"r²SCAN+rVV10": 0.68, "CCSD(T) on a cluster": 0.91, "HSE06-D3(BJ)": 0.67, "rev-vdW-DF2": 0.65, "RPBE": 0.78, "ωB97M-V": 0.88}, "agreement": "The slab's 4 methods with dispersion span 0.23 eV, or 34% of r²SCAN+rVV10's value.", "zero_point_term_to_add_eV": {"r²SCAN+rVV10": -0.02}}, {"quantity": "largest rise", "definition": "Each method's own largest rise from one state to a later one, between the reactants and the products, among the states that it calculated. In r²SCAN+rVV10 it's from the path's start to the saddle.", "eV": {"r²SCAN+rVV10": 0.09, "CCSD(T) on a cluster": 0.34, "HSE06-D3(BJ)": 0.19, "rev-vdW-DF2": 0.07, "RPBE": 0.05, "ωB97M-V": 0.3}, "agreement": "The slab's 4 methods with dispersion span 0.23 eV.", "zero_point_term_to_add_eV": {"r²SCAN+rVV10": -0.08}}, {"quantity": "adsorption energy", "definition": "The energy of the path's start less that of the reactants apart. It's negative where the gas binds, before it reacts. That state is only where the aimed path led.", "eV": {"r²SCAN+rVV10": -0.15, "CCSD(T) on a cluster": -0.02, "HSE06-D3(BJ)": -0.05, "rev-vdW-DF2": -0.18, "RPBE": 0.01, "ωB97M-V": 0.03}, "agreement": "The slab's 4 methods with dispersion lie on both sides of zero, and span 0.21 eV, or 140% of r²SCAN+rVV10's value.", "zero_point_term_to_add_eV": {"r²SCAN+rVV10": 0.02}}, {"quantity": "reaction energy", "definition": "The energy of the products apart less that of the reactants apart. It's negative where the step releases energy. The surface after was relaxed from this path's end, and may not be in its lowest form.", "eV": {"r²SCAN+rVV10": -0.68, "CCSD(T) on a cluster": -0.52, "HSE06-D3(BJ)": -0.45, "rev-vdW-DF2": -0.75, "RPBE": -0.75, "ωB97M-V": -0.5}, "agreement": "The slab's 4 methods with dispersion agree on the sign, and span 0.30 eV, or 44% of r²SCAN+rVV10's value. RPBE, without dispersion, has the same sign as r²SCAN+rVV10.", "zero_point_term_to_add_eV": {"r²SCAN+rVV10": -0.1}}, {"quantity": "reaction energy before anything leaves", "definition": "The energy of the path's end less that of the reactants apart.", "eV": {"r²SCAN+rVV10": -0.74, "CCSD(T) on a cluster": -0.6, "HSE06-D3(BJ)": -0.53, "rev-vdW-DF2": -0.81, "RPBE": -0.73, "ωB97M-V": -0.58}, "agreement": "The slab's 4 methods with dispersion agree on the sign, and span 0.28 eV, or 38% of r²SCAN+rVV10's value. RPBE, without dispersion, has the same sign as r²SCAN+rVV10.", "zero_point_term_to_add_eV": {"r²SCAN+rVV10": -0.04}}, {"quantity": "desorption energy of what leaves", "definition": "The energy of the products apart less that of the path's end. It includes the surface's relaxation afterwards, and no barrier to it was searched for.", "eV": {"r²SCAN+rVV10": 0.06, "CCSD(T) on a cluster": 0.08, "HSE06-D3(BJ)": 0.08, "rev-vdW-DF2": 0.07, "RPBE": -0.02, "ωB97M-V": 0.08}, "agreement": "The slab's 4 methods with dispersion agree on the sign, and span 0.02 eV.", "zero_point_term_to_add_eV": {"r²SCAN+rVV10": -0.06}}], "rate_constants": {"about": "log₁₀ of rates in s⁻¹ over one saddle at one site, by harmonic transition-state theory. Each takes its method's energies, and r²SCAN+rVV10's quantum vibrations of the atoms that the zero-point terms cover, with those under 50 cm⁻¹ raised to that. The spread is that of the methods with dispersion. It isn't the whole error, since tunnelling, other paths, anharmonic motion and the other atoms' entropy are left out. None is given where a barrier is too low for the theory, or from a molecule that the method binds by under 3kT. They haven't been checked against measurements, and aren't rates of growth or etching.", "tables": [{"of": "From the gas over the saddle. It's for a free site and an ideal gas at 1 Torr, and holds while adsorbed molecules mostly desorb again. None is given where they would mostly fill the site.", "rates": [{"celsius": 1100, "log10_per_second": {"r²SCAN+rVV10": null, "CCSD(T) on a cluster": 4.2, "HSE06-D3(BJ)": 4.9, "rev-vdW-DF2": null, "RPBE": 5.2, "ωB97M-V": 4.3}}, {"celsius": 1350, "log10_per_second": {"r²SCAN+rVV10": null, "CCSD(T) on a cluster": 4.4, "HSE06-D3(BJ)": 5.0, "rev-vdW-DF2": null, "RPBE": 5.2, "ωB97M-V": 4.5}}, {"celsius": 1600, "log10_per_second": {"r²SCAN+rVV10": null, "CCSD(T) on a cluster": 4.5, "HSE06-D3(BJ)": 5.0, "rev-vdW-DF2": null, "RPBE": 5.3, "ωB97M-V": 4.6}}]}]}, "states": {"about": "All of these are r²SCAN+rVV10's, unless a key names another method. An atom's number is its place in the cell, and a bonded neighbour is any atom within about 1.3 times the sum of the covalent radii, which at a saddle can be a mere contact. Energies count from the surface before the step, with any arriving gas far away. An imaginary wavenumber is from DFT's curvature along a direction that the optimiser's model gave, so its size is a lower limit. Stiff vibrations are the harmonic ones above 1300 cm⁻¹, of the atoms around the reacting bonds alone. Bader's charges are left out where their basins were doubtful, and on a slab with covalent bonds between like atoms, where their signs can mislead. Löwdin's are on another scale, and are too positive by the electrons that their orbitals miss, as their mean shows. Atoms' moments are Hirshfeld's. A slab's gap and edges are those of the whole thin slab at its k-points, surface states and underside included, so they aren't the material's own. Those points omit Γ, so they can overstate even the slab's gap, and serve only to compare states. Where a molecule has no bound empty level, its LUMO is a state of its box. The dipole is the whole cell's, and is positive where its positive end is on top.", "in_order": [{"state": "the surface before the step", "is": "a minimum", "lengths_Å": {"N224–H225": 1.01}, "stiff_vibrations_per_cm": [1652, 3478, 3551], "bonded_neighbours_Å": {"N224": "H226 1.01, H225 1.01, C30 1.49", "H225": "N224 1.01"}, "loewdin_charges_e": {"N224": -0.58, "H225": 0.3, "mean of all atoms": 0.04}, "gap_eV": {"r²SCAN+rVV10": 3.21, "HSE06-D3(BJ)": 3.98}, "band_edges_from_the_vacuum_eV": {"r²SCAN+rVV10": {"highest_filled": -5.86, "lowest_empty": -2.65}, "HSE06-D3(BJ)": {"highest_filled": -6.4, "lowest_empty": -2.41}}, "dipole_e_Å": -2.5}, {"state": "the arriving gas", "is": "an atom of H", "bonded_neighbours_Å": {"H227": "none"}, "loewdin_charges_e": {"H227": 0.0, "mean of all atoms": 0.0}, "moments_muB": {"molecule": 1.0, "H227": 1.0}}, {"state": "the path's start", "is": "a minimum", "energy_eV": -0.15, "lengths_Å": {"H227–H225": 1.61, "N224–H225": 1.03}, "stiff_vibrations_per_cm": [1616, 3118, 3473], "bonded_neighbours_Å": {"N224": "H226 1.02, H225 1.03, C30 1.49", "H225": "N224 1.03", "H227": "none"}, "loewdin_charges_e": {"N224": -0.56, "H225": 0.27, "H227": -0.02, "mean of all atoms": 0.04}, "moments_muB": {"cell": 1.0, "H227": 0.77}, "gap_eV": {"r²SCAN+rVV10": 2.25, "HSE06-D3(BJ)": 3.35}, "dipole_e_Å": -2.4}, {"state": "the saddle", "is": "a saddle", "energy_eV": -0.06, "lengths_Å": {"H227–H225": 1.01, "N224–H225": 1.2}, "angles_deg": {"N224–H225–H227": 164}, "imaginary_wavenumber_per_cm": 1341, "stiff_vibrations_per_cm": [1450, 1528, 3390], "bonded_neighbours_Å": {"N224": "H226 1.02, H225 1.20, C30 1.47", "H225": "N224 1.20", "H227": "none"}, "loewdin_charges_e": {"N224": -0.46, "H225": 0.17, "H227": -0.05, "mean of all atoms": 0.04}, "moments_muB": {"cell": 1.0, "H227": 0.41, "N224": 0.34}, "gap_eV": {"r²SCAN+rVV10": 1.94, "HSE06-D3(BJ)": 2.77}, "dipole_e_Å": -2.5}, {"state": "the path's end", "is": "a minimum", "energy_eV": -0.74, "lengths_Å": {"H227–H225": 0.74, "N224–H225": 2.77}, "stiff_vibrations_per_cm": [3308, 4382], "bonded_neighbours_Å": {"N224": "H226 1.03, C30 1.42", "H225": "H227 0.74", "H227": "H225 0.74"}, "loewdin_charges_e": {"N224": -0.41, "H225": 0.03, "H227": 0.04, "mean of all atoms": 0.04}, "moments_muB": {"cell": 1.0, "N224": 0.64}, "gap_eV": {"r²SCAN+rVV10": 2.15, "HSE06-D3(BJ)": 2.98}, "dipole_e_Å": -2.32}, {"state": "the surface after the step", "is": "a minimum", "stiff_vibrations_per_cm": [3307], "bonded_neighbours_Å": {"N224": "H226 1.03, C30 1.42"}, "loewdin_charges_e": {"N224": -0.41, "mean of all atoms": 0.04}, "moments_muB": {"cell": 1.0, "N224": 0.65}, "gap_eV": {"r²SCAN+rVV10": 2.16, "HSE06-D3(BJ)": 2.99}, "band_edges_from_the_vacuum_eV": {"r²SCAN+rVV10": {"highest_filled": -5.87, "lowest_empty": -3.7}, "HSE06-D3(BJ)": {"highest_filled": -6.28, "lowest_empty": -3.29}}, "dipole_e_Å": -2.31}, {"state": "the leaving gas", "is": "a molecule of H₂", "lengths_Å": {"H227–H225": 0.74}, "stiff_vibrations_per_cm": [4432], "bonded_neighbours_Å": {"H225": "H227 0.74", "H227": "H225 0.74"}, "loewdin_charges_e": {"H225": 0.04, "H227": 0.04, "mean of all atoms": 0.04}, "homo_lumo_gap_eV": {"r²SCAN+rVV10": 10.91, "HSE06-D3(BJ)": 11.48}}]}, "structures": {"about": "Positions in Å of the reacting groups and the atoms that hold them, with the vacuum along +z. The slab is periodic in its plane, so two bonded atoms may be printed a cell apart. The minima and saddles are r²SCAN+rVV10's.", "the path's start": "C30 4.61 9.64 12.18; N224 4.50 10.92 12.91; H225 4.51 10.76 13.93; H226 5.28 11.55 12.72; H227 5.13 10.51 15.40", "the saddle": "C30 4.61 9.64 12.18; N224 4.49 10.95 12.84; H225 4.48 10.82 14.03; H226 5.35 11.49 12.73; H227 4.74 10.65 14.99", "the path's end": "C30 4.64 9.66 12.14; N224 4.55 10.95 12.72; H225 2.55 12.17 14.19; H226 4.90 10.92 13.69; H227 2.08 12.13 14.77"}, "run_times": ["relaxations with the learned potential PET-MAD and D3(BJ) (226 atoms): 63 s on 8 vCPUs (AMD EPYC).", "search for the step's paths with the learned potential PET-MAD and D3(BJ), 2 runs (227 atoms): 10,729 to 25,311 s each on 16 vCPUs (AMD EPYC).", "search for the lowest product with the learned potential PET-MAD and D3(BJ), 2 runs (227 atoms): 282 to 474 s each on 16 vCPUs (AMD EPYC).", "r²SCAN+rVV10 relaxation in our DFT code, with the learned potential PET-MAD choosing the steps, 3 runs (225 to 226 atoms): 116 to 1,021 s each on 16 vCPUs (AMD EPYC, Intel Xeon).", "r²SCAN+rVV10 single point in our DFT code, with a search for lower electronic states, 6 runs (225 to 227 atoms): 179 to 756 s each on 16 vCPUs (AMD EPYC, Intel Xeon).", "r²SCAN+rVV10 relaxation of a molecule in our DFT code, with the learned potential PET-MAD choosing the steps, 3 runs (1 to 2 atoms): 19 to 35 s each on 8 vCPUs (AMD EPYC).", "r²SCAN+rVV10 single point of a molecule in our DFT code, with a search for lower electronic states, 3 runs (1 to 2 atoms): 22 to 34 s each on 8 vCPUs (AMD EPYC).", "rev-vdW-DF2 single point of a molecule in our DFT code, with a search for lower electronic states, 3 runs (1 to 2 atoms): 10 to 18 s each on 8 vCPUs (AMD EPYC).", "RPBE single point of a molecule in our DFT code, with a search for lower electronic states, 3 runs (1 to 2 atoms): 7 to 9 s each on 8 vCPUs (AMD EPYC).", "HSE06-D3(BJ) single point of a molecule in our DFT code, with a search for lower electronic states, 3 runs (1 to 2 atoms): 8 to 17 s each on 8 vCPUs (AMD EPYC).", "ωB97M-V single point of a molecule in our DFT code, with a search for lower electronic states, 3 runs (1 to 2 atoms): 18 to 41 s each on 8 vCPUs (AMD EPYC).", "rev-vdW-DF2 single point in our DFT code, with a search for lower electronic states, 2 runs (225 to 226 atoms): 145 to 167 s each on 16 vCPUs (AMD EPYC, Intel Xeon).", "RPBE single point in our DFT code, with a search for lower electronic states, 2 runs (225 to 226 atoms): 109 to 115 s each on 16 vCPUs (AMD EPYC).", "HSE06-D3(BJ) single point in our DFT code, with a search for lower electronic states, 2 runs (225 to 226 atoms): 25 to 27 s each on one H200.", "ωB97M-V single point in our DFT code, with a search for lower electronic states, 2 runs (225 to 226 atoms): 74 to 89 s each on one H200.", "r²SCAN+rVV10 force constants by finite differences in our DFT code, 6 runs (225 to 227 atoms): 413 to 2,159 s each on 16 vCPUs (AMD EPYC, Intel Xeon).", "r²SCAN+rVV10 force constants by finite differences in our DFT code, 3 runs (1 to 2 atoms): 23 to 36 s each on 8 vCPUs (AMD EPYC).", "r²SCAN+rVV10 search for saddles and their ends in our DFT code, with the learned potential PET-MAD choosing the steps (227 atoms): 6,056 s on 16 vCPUs (Intel Xeon).", "rev-vdW-DF2 single points on 4 structures in our DFT code, with a search for lower electronic states (227 atoms): 2,146 s on 16 vCPUs (Intel Xeon).", "RPBE single points on 4 structures in our DFT code, with a search for lower electronic states (227 atoms): 927 s on 16 vCPUs (Intel Xeon).", "HSE06-D3(BJ) single points on 4 structures in our DFT code, with a search for lower electronic states (227 atoms): 98 s on one H100.", "ωB97M-V single points on 4 structures in our DFT code, with a search for lower electronic states (227 atoms): 404 s on one H100.", "single points of a molecule or a capped cluster in HSE06-D3(BJ), ωB97M-V, r²SCAN+rVV10, in a triple-zeta basis, in our DFT code, 7 runs (1 to 8 atoms): 3 to 7 s each on 8 vCPUs (AMD EPYC).", "CCSD(T) of a molecule or a capped cluster in a triple-zeta basis, with MP2 in a quadruple-zeta one, in our DFT code, 7 runs (1 to 8 atoms): 2 to 12 s each on 8 vCPUs (AMD EPYC)."]}